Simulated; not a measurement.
{"formula": "BaCeN2", "space_group": "P6_3/mmc", "property": "electric field gradients and quadrupole couplings", "method": {"name": "r²SCAN", "program": "dft", "known_error": "In our tests on 74 crystals, 83 quadrupole couplings of various elements lay typically 10% from the measured ones, and within 25% four times in five, though small ones can be far off."}, "notes": ["The gradients are for atoms at rest. Vzz is the tensor's principal value of largest size. A coupling is the size of eQVzz/h, for the isotope's tabulated quadrupole moment Q (Stone, IAEA, INDC(NDS)-0833, 2021).", "Spin–orbit coupling is left out, which can move the gradients at and beside Ce. In our tests it moved some heavy elements' by next to nothing, and Bi's in Bi₂Se₃ by over half."], "caution": "The crystal's structure or ground state is in some doubt; see the notes after the results.", "values": {"sites": {"Ba": {"Vzz_1e21_V_per_m2": -28.3, "asymmetry": 0.0, "isotope": "137Ba", "quadrupole_coupling_size_MHz": 162, "highest_NQR_line_MHz": 80.8}, "Ce": {"Vzz_1e21_V_per_m2": 19.3, "asymmetry": 0.0}, "N": {"Vzz_1e21_V_per_m2": 1.03, "asymmetry": 0.0, "Vzz_axis": "along c", "isotope": "14N", "quadrupole_coupling_size_MHz": 0.51, "highest_NQR_line_MHz": 0.382}}}, "structure": {"cell": {"a": 3.669, "c": 12.651}, "sites": [["Ba", "2c", "1/3", "2/3", 0.25], ["Ce", "2a", 0, 0, 0], ["N", "4f", "1/3", "2/3", 0.5967]], "relaxed_in": "r²SCAN", "starting_structure": "a calculated one from the Materials Project"}, "ground_state": {"method": "r²SCAN", "program": "dft", "energy_above_hull_meV_per_atom": 0, "magnetic_order": "none"}, "notes_on_the_results": {"notes": ["By Löwdin's projections, N's p orbital along the axis of Vzz holds 1.33 electrons, and the two across it 1.37 each on average. These counts move charge from anions to cations, so they compare only between sites with like neighbours, and to about 0.03 electron. In our tests an imbalance of under 0.2 electron followed the gradient poorly.", "The remaining notes are on the crystal's structure and ground state.", "Learned potentials relaxed some other structures of this formula and put them higher, and DFT didn't calculate them, so one may still be lower.", "At its size, the gap in r²SCAN is typically 20 to 40% too narrow, by our tests, and can be under half the real one."]}, "run_times": {"this_property": ["r²SCAN single point with electric field gradients (8 atoms, 300 k-points): 15 s on 4 vCPUs (AMD EPYC).", "r²SCAN single point (8 atoms, 300 k-points): 13 s on 4 vCPUs (AMD EPYC).", "Together these used 1.9 vCPU-minutes."]}}